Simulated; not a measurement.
{"property": "formation energy and charge levels of a defect in a 2D semiconductor or insulator", "host": "monolayer WS₂ (2H)", "formula": "WS2", "defect": "Rh on a site of S", "symbol": "Rh_S", "series": ["Atoms on a site of S, in monolayer WS₂, with what is put in changing", "Monolayers with Rh on the site of an anion, with the host changing"], "method": "Plane-wave PAW DFT in our DFT code, on a free-standing monolayer that repeats only in its plane, with no symmetry and no vibrations. r²SCAN+rVV10 made 64 rough relaxations in a cell of 48 sites at one k-point, from different sites, remade bonds, random moves and net spins, and from the lowest neutral shapes among 120 relaxations in a learned potential. The search had no starts from the learned potential PET-MAD. In 3,051 other cases its starts gave a neutral form over 0.1 eV (4% of a typical gap) below the other first starts' in 1.0%, and such a form of another defect in 2.4%. That test covered only neutral states. r²SCAN+rVV10 relaxed the lowest few at each charge in the main cell of 108 sites at Γ, and HSE06, which has no dispersion here, relaxed the lowest few of those, and each charge's shape at the next. r²SCAN+rVV10 also tried HSE06's lowest. rev-vdW-DF2 relaxed only r²SCAN+rVV10's lowest, or failing that HSE06's. Each of these three functionals has its own lattice, which is held. Forces were brought under 0.025 eV/Å. The charges from −2 to +2 were tried. The screened hybrid is a single point on HSE06's structure. It is r²SCAN with a share of exact exchange that follows the sheet's calculated screening, from 7% at short range to 100% at long range. Spin–orbit coupling is only in the values that name it, which are single points with any moment along the normal. Each listed charge's lowest state in the main cell was tested by our DFT code's search for lower electronic states. A charged cell is corrected to a lone defect by our own form of the dielectric-slab correction (after Komsa and others, Phys. Rev. X 4, 031044), with r²SCAN+rVV10's static polarisabilities and the far atoms' potentials.", "lab_check_and_known_error": "This kind missed its lab check for levels, sites and ionisation energies, and passed it for the type of doping. The levels were measured by tunnelling in Mo and W dichalcogenides on substrates, while these sheets are free, and are themselves uncertain by 0.1 to 0.35 eV. With spin–orbit shifts added, HSE06's one-electron levels missed 21 measured depths by 0.30 eV on average (14% of the gap, against a mark of 10%), mostly by being shallower, and ordered 87% of clearly different pairs rightly. Its charge transition levels missed 12 by 0.29 eV (15%), the screened hybrid's by 0.27 (14%), and both ordered only 55% rightly. HSE06 had the measured type of doping in 24 of 26 cases, and the site, shape or spin in 10 of 14, some of them measured on thicker crystals, and two hosts' ionisation energies missed by 3% on average. Before doubtful measurements were set aside those were 25 of 29, 10 of 15 and, for three hosts, 6%. No formation energy was checked against a measurement. In r²SCAN+rVV10, and mostly in Mo and W dichalcogenides, a cell about twice as large moved formation energies and levels by 0.02 eV on average (under 1% of the mean energy or gap), though a shallow carrier's can move by 0.2. In that functional VASP repeated 49 formation energies to 0.02 eV on average (0.7% of their mean size), and 99 levels to under 0.01 eV (0.3% of the gap). In 59 cases from across this kind, a search with three times the starts found an HSE06 state that was over 0.1 eV lower (4% of a typical gap) at 10 of 195 charges, by up to 0.85 eV, though at none in a Mo or W dichalcogenide.", "definitions": "A defect counts as named while its guests stay near their sites and no other atom leaves its own by most of a bond. Other defects of the same atoms, such as swaps, weren't searched in full. Charge transition levels are thermodynamic, between the lowest shapes and spins found at each charge, and include the weakly screened energy of charging a sheet in vacuum. Of the band gaps, only the screened hybrid's and G₀W₀'s have that energy too, so a level just beyond another method's edge (a negative depth) can be inside a free sheet's gap. The screened hybrid's depths can be a few tenths of an eV too large, as its gap is mostly wider than G₀W₀'s and lacks spin–orbit coupling. A substrate or a dielectric would narrow the gap, and make donors and acceptors shallower. A carrier spreads over the cell if its mean weight on the outer half of the atoms is over 60% of that on all. A charge that is only such a carrier isn't counted, and a method that doesn't hold a charge has no value for its levels. A defect that is positive at mid-gap acts as a donor, and one that is negative as an acceptor, while a neutral one may still be a deep trap. There two charges are given where a level lies within 0.1 eV, and a neutral defect's spread carrier counts as given up. The screening length is 2π times the in-plane polarisability. One-electron levels are Kohn–Sham eigenvalues above that method's valence band, aligned by the far atoms with no charge correction. They're among the ten bands on either side of the last filled one, less those that spread over the cell. Without spin or spin–orbit coupling each holds two electrons. HSE06's solid reservoirs have r²SCAN+rVV10's cells, which are scaled to its own minimum unless they hold layers, chains or molecules. In a limit that is rich in one of the host's elements, the monolayer sets the other's, and no further compound is considered. A method in which the monolayer is unstable against its elements has no such limits. Heights count from the bent sheet, and nearest atoms are in Å from the defect's middle, with z along the normal. Moments are Hirshfeld's. A small v is a vacancy.", "notes": ["HSE06 suits metals poorly, so its formation energies that rest on metallic Rh are less sure, though the levels don't rest on that. In HSE06, r²SCAN+rVV10 and rev-vdW-DF2 that metal has a cohesion of about 4.4, 5.8 and 6.1 eV an atom.", "At the charge +2, HSE06 didn't hold a further hole at the defect.", "At the charge -2, r²SCAN+rVV10 didn't hold a further electron at the defect."], "host_values": {"lattice_constants_Å": {"HSE06": [3.159], "r²SCAN+rVV10": [3.17], "rev-vdW-DF2": [3.173]}, "bonds_in_HSE06_Å": {"W–S": [2.4]}, "band_gap_eV": {"HSE06": 2.36, "screened hybrid": 2.93, "r²SCAN+rVV10": 1.97, "rev-vdW-DF2": 1.86, "r²SCAN+rVV10 with spin–orbit coupling": 1.71, "G₀W₀ from r²SCAN, on HSE06's structure": 2.7}, "valence_band_from_the_vacuum_eV": {"HSE06": -6.11, "screened hybrid": -6.43, "r²SCAN+rVV10": -5.95, "rev-vdW-DF2": -5.93, "r²SCAN+rVV10 with spin–orbit coupling": -5.72}, "static_screening_length_in_r²SCAN+rVV10_Å": 37.7, "formation_energy_eV_per_formula_unit": {"HSE06": -2.74, "r²SCAN+rVV10": -2.55, "rev-vdW-DF2": -2.49}}, "formation_energy_when_neutral_eV": {"from fcc Rh and α-S": {"HSE06": 3.5, "r²SCAN+rVV10": 4.11, "rev-vdW-DF2": 4.03}, "on the two limits": "They are lower bounds, since a guest's own compounds with the host's elements may form first, which can raise them by several eV.", "W-rich, with Rh from fcc Rh": {"HSE06": 2.13, "r²SCAN+rVV10": 2.84, "rev-vdW-DF2": 2.79}, "S-rich, with Rh from fcc Rh": {"HSE06": 3.5, "r²SCAN+rVV10": 4.11, "rev-vdW-DF2": 4.03}}, "charge_with_the_Fermi_level_at_mid_gap": {"HSE06": "0", "screened hybrid": "0", "r²SCAN+rVV10": "0", "rev-vdW-DF2": "0"}, "charges_stable_within_the_gap": {"HSE06": [0, -1], "screened hybrid": [1, 0, -1]}, "charge_transition_levels": [{"transition": "(+1/0)", "from_the_vacuum_eV": {"HSE06": -6.17, "screened hybrid": -6.14, "r²SCAN+rVV10": -6.12, "rev-vdW-DF2": -6.2, "r²SCAN+rVV10 with spin–orbit coupling": -6.05}, "above_the_valence_band_eV": {"HSE06": -0.06, "screened hybrid": 0.29, "r²SCAN+rVV10": -0.17, "rev-vdW-DF2": -0.28, "r²SCAN+rVV10 with spin–orbit coupling": -0.32}, "below_the_conduction_band_eV": {"HSE06": 2.42, "screened hybrid": 2.64, "r²SCAN+rVV10": 2.14, "rev-vdW-DF2": 2.14, "r²SCAN+rVV10 with spin–orbit coupling": 2.03}}, {"transition": "(0/-1)", "from_the_vacuum_eV": {"HSE06": -4.58, "screened hybrid": -4.67, "r²SCAN+rVV10": -4.74, "rev-vdW-DF2": -4.88, "r²SCAN+rVV10 with spin–orbit coupling": -4.73}, "above_the_valence_band_eV": {"HSE06": 1.54, "screened hybrid": 1.76, "r²SCAN+rVV10": 1.21, "rev-vdW-DF2": 1.05, "r²SCAN+rVV10 with spin–orbit coupling": 0.99}, "below_the_conduction_band_eV": {"HSE06": 0.83, "screened hybrid": 1.16, "r²SCAN+rVV10": 0.76, "rev-vdW-DF2": 0.82, "r²SCAN+rVV10 with spin–orbit coupling": 0.72}}], "agreement_of_the_methods": "HSE06, r²SCAN+rVV10 and rev-vdW-DF2 agree on the sign of the formation energy from the elements, and span 0.61 eV, or 15% of the largest. HSE06, screened hybrid, r²SCAN+rVV10 and rev-vdW-DF2 agree on its charge at mid-gap. From the vacuum, the 4 functionals' (+1/0) levels span 0.08 eV, or 3% of HSE06's gap. From the vacuum, the 4 functionals' (0/-1) levels span 0.30 eV, or 13% of HSE06's gap.", "states": [{"charge": 1, "method": "HSE06", "net_spin_μB": 2, "structure": "One Rh lies 0.42 Å outwards and 0.09 Å sideways from a site of S, with 3 W at 2.68 (×2) and 2.74 Å.", "largest_moments_μB": ["Rh 1.59", "W 0.08", "W 0.08", "W 0.07"], "Bader_charges_e": ["Rh +0.10"], "one_electron_levels_in_the_gap_eV": {"HSE06": ["1.78 (×2): up, empty, 57% on W, 29% on S, 13% on Rh", "0.82: down, empty, 64% on Rh, 21% on W, 14% on S", "0.89: down, empty, 74% on Rh, 13% on W, 12% on S", "1.89 (×2): down, empty, 56% on W, 29% on S, 15% on Rh"], "r²SCAN+rVV10 with spin–orbit coupling": ["0.00: empty", "0.34: empty", "1.37: empty", "1.46 (×2): empty", "1.54: empty"]}, "charge_correction_eV": 0.84, "nearest_atoms": ["Rh 0.00 0.00 1.91", "W -1.61 0.93 -0.10", "W -0.08 -1.74 -0.12", "W 1.47 0.94 -0.12", "S 2.99 0.03 1.51", "S 1.48 -2.62 1.50", "S -3.15 0.03 1.51", "S -1.60 2.72 1.51", "S 1.46 2.73 1.49", "S -1.63 -2.64 1.49", "S -0.08 0.04 -1.69"]}, {"charge": 0, "method": "HSE06", "net_spin_μB": 1, "structure": "One Rh lies 0.34 Å outwards and 0.05 Å sideways from a site of S, with 3 W at 2.60 and 2.66 (×2) Å.", "largest_moments_μB": ["Rh 0.88"], "Bader_charges_e": ["Rh -0.15"], "one_electron_levels_in_the_gap_eV": {"HSE06": ["2.24 (×2): up, empty, 60% on W, 27% on S, 13% on Rh", "1.80: down, empty, 68% on Rh, 18% on W, 14% on S", "2.29 (×2): down, empty, 65% on W, 24% on S, 11% on Rh"], "r²SCAN+rVV10 with spin–orbit coupling": ["0.14: filled", "0.62: empty", "1.57: empty", "1.63 (×2): empty", "1.67: empty"]}, "nearest_atoms": ["Rh 0.00 0.00 1.84", "W 0.00 -1.73 -0.10", "W 1.56 0.93 -0.09", "W -1.57 0.94 -0.08", "S -1.56 -2.61 1.51", "S 1.56 -2.61 1.50", "S 1.53 2.71 1.51", "S -1.55 2.72 1.51", "S 3.10 0.04 1.50", "S -3.11 0.04 1.50", "S -0.01 0.06 -1.66"]}, {"charge": -1, "method": "HSE06", "net_spin_μB": 0, "structure": "One Rh lies 0.23 Å outwards from a site of S, with 3 W at 2.57 Å.", "Bader_charges_e": ["Rh -0.36"], "one_electron_levels_in_the_gap_eV": {"HSE06": ["0.49 (×2): filled, 58% on Rh, 26% on W, 16% on S", "0.56: filled, 52% on Rh, 28% on W, 20% on S"], "r²SCAN+rVV10 with spin–orbit coupling": ["0.45 (×2): filled", "0.55 (×2): filled", "0.63 (×2): filled"]}, "charge_correction_eV": 0.76, "nearest_atoms": ["Rh 0.00 0.00 1.76", "W 0.00 -1.82 -0.06", "W 1.57 0.91 -0.06", "W -1.57 0.91 -0.06", "S 1.55 2.69 1.52", "S -3.10 0.00 1.52", "S -1.55 -2.69 1.52", "S -1.55 2.69 1.52", "S 1.55 -2.69 1.52", "S 3.10 0.00 1.52", "S 0.00 0.00 -1.61"]}], "run_times": ["r²SCAN+rVV10 single point in our DFT code (48 atoms): 13 s on 4 vCPUs (AMD EPYC).", "r²SCAN+rVV10 rough relaxations of the search, up to eight in turn, in our DFT code, 14 runs (48 atoms): 36 to 2,796 s each on 4 vCPUs (AMD EPYC 9755).", "relaxations with a learned potential, and not DFT (48 atoms): 2 s on one shared H100.", "r²SCAN+rVV10 single point in our DFT code, 5 runs (108 atoms): 21 to 193 s each on 16 vCPUs (AMD EPYC, AMD EPYC 9755).", "r²SCAN+rVV10 relaxation in our DFT code, 5 runs (108 atoms): 53 to 234 s each on 16 vCPUs (AMD EPYC 9755, Intel Xeon 6975P-C).", "HSE06 single point in our DFT code (108 atoms): 15 s on one H200.", "HSE06 relaxation in our DFT code, 4 runs (108 atoms): 11 to 24 s each on one H100.", "HSE06 search for a lower electronic state in our DFT code, 3 runs (108 atoms): 43 to 56 s each on one H100.", "r²SCAN+rVV10 search for a lower electronic state in our DFT code, 3 runs (108 atoms): 398 to 1,130 s each on 16 vCPUs (AMD EPYC 9755).", "screened hybrid single point in our DFT code (108 atoms): 20 s on one H200.", "screened hybrid single point with a search for a lower electronic state in our DFT code, 3 runs (108 atoms): 34 to 123 s each on one H100.", "rev-vdW-DF2 single point in our DFT code (108 atoms): 19 s on 16 vCPUs (AMD EPYC).", "rev-vdW-DF2 relaxation with a search for a lower electronic state in our DFT code, 3 runs (108 atoms): 87 to 314 s each on 16 vCPUs (AMD EPYC 9755).", "r²SCAN+rVV10 spin–orbit single point in our DFT code (108 atoms): 9 s on one H200.", "r²SCAN+rVV10 spin–orbit single point with a search for a lower electronic state in our DFT code, 3 runs (108 atoms): 15 to 44 s each on one H100."]}